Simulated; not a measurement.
{"formula": "RaSrCaSeO6", "space_group": "F-43m", "property": "relaxed structure and formation energy", "method": {"name": "r²SCAN", "program": "dft", "known_error": "On oxides and halides in our tests, it missed measured formation enthalpies by 0.07 eV per atom and volumes by 1% on average."}, "notes": ["A learned potential took the relaxation's first steps, and DFT finished it. No distortion of lower symmetry was looked for, except any that an order of spins or orbitals brings, so the crystal may be unstable against one.", "The values with spin–orbit coupling rest on a further run, with no atom moved. All the others leave it out.", "The hull is built from a list of measured and predicted phases of these elements, in the same method. Most of those were relaxed by a learned potential and then loosely by DFT, which in a few left the potential's cell as it was.", "Our list of phases has no other structure of this formula, so none was compared.", "Nearly all the compounds of Ra from which the hull is built are copies of like elements' compounds, so a missing competing phase is likelier than usual.", "Radium has no stable isotope, so this crystal is radioactive.", "The gap in r²SCAN is typically 20 to 30% too narrow, by our tests."], "structure": {"cell": {"a": 8.181}, "sites": [["Ra", "4a", 0, 0, 0], ["Sr", "4b", 0.5, 0.5, 0.5], ["Ca", "4c", 0.25, 0.25, 0.25], ["Se", "4d", 0.75, 0.75, 0.75], ["O", "24g", 0.5282, 0.25, 0.25]], "relaxed_in": "r²SCAN", "before_relaxation": {"source": "a guess, made by putting other elements into another crystal's structure, with its cell estimated from like compounds, by learned potentials and a fit to DFT's volumes", "space_group": "F-43m", "cell": {"a": 8.173}, "sites": [["Ra", "4a", 0, 0, 0], ["Sr", "4b", 0.5, 0.5, 0.5], ["Ca", "4c", 0.25, 0.25, 0.25], ["Se", "4d", 0.75, 0.75, 0.75], ["O", "24g", 0.5272, 0.25, 0.25]]}}, "values": {"formation_energy_eV_per_atom": -2.31, "energy_above_hull_meV_per_atom": 35, "cohesive_energy_eV_per_atom": 4.8, "band_gap_eV": 3.07, "gap_is_direct": true, "least_direct_gap_eV": 3.07, "density_g_per_cm3": 6.41, "volume_Å3_per_atom": 13.69, "magnetic_order": "none", "formation_energy_with_spin_orbit_eV_per_atom": -2.308, "band_gap_with_spin_orbit_eV": 3.07, "least_direct_gap_with_spin_orbit_eV": 3.07, "dimensions_of_bonding": 3, "is_polar": false, "nearest_neighbours_Å": {"Se–O": 1.81, "Ca–O": 2.28, "Ra–O": 2.9, "Sr–O": 2.9}, "neighbours": {"Ra": "12 O at 2.90 Å [RaO₁₂ cuboctahedron]", "Sr": "12 O at 2.90 Å [SrO₁₂ cuboctahedron]", "Ca": "6 O at 2.28 Å [CaO₆ octahedron]", "Se": "6 O at 1.81 Å [SeO₆ octahedron]", "O": "1 Se at 1.81 Å, 1 Ca at 2.28 Å, 2 Sr at 2.90 Å and 2 Ra at 2.90 Å"}, "shortest_distances_of_other_pairs_Å": {"Ra–Ca": 3.54, "Sr–Ca": 3.54}, "lowest_mixture_of_other_formulas": [{"formula": "RaSeO4", "space_group": "Pnma", "share_of_atoms": 0.6, "formation_energy_eV_per_atom": -1.843, "structure_is_by_analogy": true}, {"formula": "CaO", "space_group": "Fm-3m", "share_of_atoms": 0.2, "formation_energy_eV_per_atom": -3.219, "structure_is_from": "the Materials Project"}, {"formula": "SrO", "space_group": "Fm-3m", "share_of_atoms": 0.2, "formation_energy_eV_per_atom": -2.976, "structure_is_from": "the Materials Project"}], "energy_above_that_mixture_meV_per_atom": 35}, "notes_on_the_results": {"notes": ["Through its 12 O, Ra shares faces with 6 Sr, 4 Ca and 4 Se, and corners with 12 Ra. Through its 12 O, Sr shares faces with 6 Ra, 4 Ca and 4 Se, and corners with 12 Sr. Through its 6 O, Ca shares faces with 4 Ra and 4 Sr, and corners with 6 Se. Through its 6 O, Se shares faces with 4 Ra and 4 Sr, and corners with 6 Ca.", "The formation energy is relative to bcc Ra, fcc Sr (ferromagnetic in r²SCAN, unlike the real metal; the moments lower that metal by about 8 meV per Sr atom), fcc Ca, trigonal Se and O₂ molecules.", "The relaxed crystal is itself among the listed phases, one built by analogy with a form of BaSrCaSeO₆.", "No moments survive from a start with parallel spins.", "The band gap is direct, at Γ."]}, "run_times": {"relaxation_and_ground_state": ["The learned potential PET-MAD, first guess at the structure, which DFT may not use (10 atoms): 16 s on 4 vCPUs (AMD EPYC).", "r²SCAN single point, 3 runs (10 atoms): from 7 s (7×7×7 k-mesh) to 17 s (4×4×4 k-mesh, spin-polarised) on 4 vCPUs, summing to 31 s.", "r²SCAN relaxation (10 atoms, 4×4×4 k-mesh, 5 steps): 27 s on 4 vCPUs (Intel Xeon).", "r²SCAN single point with band energies, 2 runs (10 atoms, 4×4×4 k-mesh): 4 s (bands at 2 k-points) and 8 s (bands at 32 k-points) on 4 vCPUs (AMD EPYC).", "r²SCAN+SOC single point with band energies (10 atoms, 4×4×4 k-mesh, bands at 7 k-points): 22 s on 4 vCPUs (AMD EPYC).", "Together these used 7.2 vCPU-minutes."]}}